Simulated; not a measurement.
{"formula": "La4PNSe2", "space_group": "P2/m", "property": "relaxed structure and formation energy", "method": {"name": "r²SCAN+rVV10", "program": "dft"}, "notes": ["A learned potential took the relaxation's first steps, and DFT finished it. No distortion of lower symmetry was looked for, except any that an order of spins or orbitals brings, so the crystal may be unstable against one.", "The hull is built from a list of measured and predicted phases of these elements, in the same method. Most of those were relaxed by a learned potential and then loosely by DFT, which in a few left the potential's cell as it was.", "The states at the Fermi level are averaged over about 0.1 eV.", "A label such as La1 counts that element's sites, in the structure's order.", "Our list of phases has no other structure of this formula, so none was compared."], "values": {"formation_energy_eV_per_atom": -1.97, "energy_above_hull_meV_per_atom": 67, "cohesive_energy_eV_per_atom": 5.8, "band_gap_eV": 0.0, "states_at_fermi_level_per_eV_per_atom": 0.37, "unenhanced_sommerfeld_coefficient_mJ_per_K2_per_mol_of_atoms": 0.87, "density_g_per_cm3": 6.19, "volume_Å3_per_atom": 25.44, "magnetic_order": "none", "dimensions_of_bonding": 3, "is_polar": false, "nearest_neighbours_Å": {"La–N": 2.72, "La–P": 2.89, "La–Se": 3.01}, "neighbours": {"La1": "2 N at 2.74 Å, 1 P at 2.89 Å, 3 Se (1 at 3.02 and 2 at 3.16 Å) and 5 La (1 at 3.64, 2 at 3.83 and 2 at 3.89 Å) [LaN₂PSe₃ octahedron, angles 81 to 97°]", "La2": "1 N at 2.72 Å, 2 P at 2.89 Å, 3 Se (2 at 3.01 and 1 at 3.17 Å) and 4 La (2 at 3.83 and 2 at 3.89 Å) [LaNP₂Se₃ octahedron, angles 83 to 95°]", "P": "6 La at 2.89 Å", "N": "6 La (2 at 2.72 and 4 at 2.74 Å)", "Se1": "6 La (4 at 3.16 and 2 at 3.17 Å)", "Se2": "6 La (4 at 3.01 and 2 at 3.02 Å)"}, "lowest_mixture_of_other_formulas": [{"formula": "La3N2Se", "space_group": "P-3m1", "share_of_atoms": 0.375, "formation_energy_eV_per_atom": -1.829, "structure_is_from": "OQMD"}, {"formula": "La3PSe2", "space_group": "C2/m", "share_of_atoms": 0.375, "formation_energy_eV_per_atom": -2.187, "structure_is_by_analogy": true}, {"formula": "La2PSe", "space_group": "R-3m", "share_of_atoms": 0.25, "formation_energy_eV_per_atom": -2.127, "structure_is_from": "Alexandria"}], "energy_above_that_mixture_meV_per_atom": 67}, "structure": {"cell": {"a": 7.119, "b": 4.102, "c": 7.36, "beta": 108.72}, "sites": [["La", "2m", 0.2798, 0, 0.7885], ["La", "2n", 0.2598, 0.5, 0.2219], ["P", "1a", 0, 0, 0], ["N", "1e", 0.5, 0.5, 0], ["Se", "1f", 0, 0.5, 0.5], ["Se", "1g", 0.5, 0, 0.5]], "relaxed_in": "r²SCAN+rVV10", "before_relaxation": {"source": "a calculated one from the Alexandria database", "space_group": "P2/m", "cell": {"a": 7.136, "b": 4.113, "c": 7.391, "beta": 108.7}, "sites": [["La", "2m", 0.279, 0, 0.7885], ["La", "2n", 0.2596, 0.5, 0.2213], ["P", "1a", 0, 0, 0], ["N", "1e", 0.5, 0.5, 0], ["Se", "1f", 0, 0.5, 0.5], ["Se", "1g", 0.5, 0, 0.5]]}}, "notes_on_the_results": {"notes": ["Through its 1 P, 2 N and 3 Se, La1 shares edges with 12 La, and corners with 6 La (La–N/P/Se–La 180°). Through its 2 P, 1 N and 3 Se, La2 shares edges with 12 La, and corners with 6 La (La–N/P/Se–La 180°).", "The formation energy is relative to double hcp La, black P (measured enthalpies usually start from red P or else from white P, which lies higher), N₂ molecules and trigonal Se.", "No lower state came from starting with parallel spins."], "on_the_method": {"known_error": "On compounds with a large volume per atom in our tests, it missed measured formation enthalpies by 0.06 eV per atom and volumes by 1.7% on average. Its competing phases and elements may have used any of our builds. Put on one zero, their energies agreed within 0.13 meV per atom in nine of ten, but about one magnetic run in fifty ended in another state."}}, "run_times": {"relaxation_and_ground_state": ["The learned potential PET-MAD, first guess at the structure, which DFT may not use (8 atoms): 11 s on 4 vCPUs (AMD EPYC).", "r²SCAN+rVV10 single point, 2 runs (8 atoms): 12 s (168 k-points, light settings) and 17 s (50 k-points, spin-polarised) on 4 vCPUs (AMD EPYC).", "r²SCAN+rVV10 single point, 3 runs (8 atoms): from 8 s (168 k-points, spin-polarised, light settings) to 13 s (420 k-points) on 16 vCPUs (AMD EPYC), summing to 31 s.", "r²SCAN+rVV10 relaxation (8 atoms, 200 k-points, 5 steps): 14 s on 16 vCPUs (AMD EPYC).", "r²SCAN+rVV10 single point with band energies (8 atoms, 240 k-points, bands at 324 k-points): 17 s on 16 vCPUs (AMD EPYC).", "Together these used 19 vCPU-minutes."]}}